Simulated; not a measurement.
{"formula": "IrGaAl4", "space_group": "I4_1/amd", "property": "Bader charges", "method": {"name": "r²SCAN, with Bader's analysis of the density", "program": "our DFT code", "known_error": "In our tests on over 100 crystals, our DFT code's and VASP's mean charges of an element differed by 0.01 e in the median, and by about 0.3 e at most, in perchlorates, where our DFT code's match a calculation with all the electrons."}, "notes": ["A Bader charge is not an oxidation state: in a salt it's usually smaller, and in an alloy it also counts how the atoms share the space.", "Our own script averages the atoms' charges, and gives any maximum of the density on a bond between two like atoms of a non-metal or metalloid to those atoms.", "Electrons between the atoms, as in an electride, count as an atom's unless the density has a maximum there.", "The values leave out spin–orbit coupling."], "structure": {"origin_choice": 2, "cell": {"a": 5.962, "c": 11.786}, "sites": [["Ir", "4a", 0, 0.75, 0.125], ["Ga", "4b", 0, 0.25, 0.375], ["Al", "16f", 0.233, 0, 0]], "relaxed_in": "r²SCAN", "starting_structure": "a calculated one from the Alexandria database"}, "values": {"mean_charges_e": {"Ir": -4.69, "Ga": -2.42, "Al": 1.78}, "mean_basin_volumes_Å3": {"Ir": 40.8, "Ga": 30.7, "Al": 8.3}}, "ground_state": {"method": "r²SCAN", "program": "our DFT code", "energy_above_hull_meV_per_atom": 14, "magnetic_order": "none"}, "repeats": [{"of": "Bader's analysis", "report": ["The program critic2 divided VASP's r²SCAN density of our DFT code's structure among the atoms by Bader's method.", "Bader charges, in e, as each element's mean: Ir −4.56, Ga −2.40 and Al +1.74."]}], "run_times": {"this_property": ["Our DFT code, r²SCAN single point with Bader charges (12 atoms, 432 k-points): 33 s on 4 vCPUs (AMD EPYC)."]}}